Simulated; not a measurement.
{"formula": "Ba2ZnCoO2Te2", "space_group": "P3m1", "property": "altermagnetism and spin splitting", "method": {"name": "r²SCAN+rVV10", "program": "dft", "known_error": "Its classing of a given order agreed with a second analysis for all 137 antiferromagnets in our tests, so it is as sure as the calculated order and structure."}, "notes": ["These values belong to the calculated collinear order, which may well not be the real one, and another order would have others.", "The values leave out spin–orbit coupling.", "The remaining notes are on the crystal's structure and ground state.", "Without a U, the gap in r²SCAN+rVV10 of a compound with moments on an open d shell can be several times too narrow.", "r²SCAN+rVV10 can choose the wrong magnetic order, or give one to a crystal that really has none.", "r²SCAN puts the magnetic metals Cr, Fe and Co too low in energy beside many of their compounds, so this crystal's energy above the hull may be too high."], "caution": "The crystal's structure or ground state is in some doubt; see the notes after the results.", "values": {"is_altermagnet": false, "largest_spin_moment_within_a_sphere_μB": 2.13}, "structure": {"cell": {"a": 4.293, "c": 12.559}, "sites": [["Ba", "1a", 0, 0, 0], ["Ba", "1b", "1/3", "2/3", 0.4944], ["Zn", "1c", "2/3", "1/3", 0.7021], ["Co", "1c", "2/3", "1/3", 0.2052], ["O", "1c", "2/3", "1/3", 0.0587], ["O", "1c", "2/3", "1/3", 0.5523], ["Te", "1a", 0, 0, 0.2797], ["Te", "1b", "1/3", "2/3", 0.785]], "relaxed_in": "r²SCAN+rVV10", "starting_structure": "a calculated one from the Open Quantum Materials Database"}, "ground_state": {"method": "r²SCAN+rVV10", "program": "dft", "energy_above_hull_meV_per_atom": 59, "magnetic_order": "antiferromagnetic"}, "notes_on_the_results": {"notes": ["In the calculated order, spins are opposed in 2/3 of the Co–Co pairs at 4.29 Å. The real crystal's pattern can be another.", "It isn't an altermagnet, since a translation takes one spin's atoms to the other's, which makes the two spins' bands the same at every k-point. None of the orders that were searched is one.", "The remaining notes are on the crystal's structure and ground state.", "A non-collinear magnetic order, of which none was calculated, is likely to be lower.", "In its magnetic order, a distortion shifts atoms by up to 0.01 Å, which is averaged out in the structure that is given."]}}